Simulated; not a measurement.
{"formula": "Sc3IrC4", "space_group": "C2/m", "property": "Seebeck coefficient against doping and temperature", "of": {"carriers": "electrons"}, "method": {"name": "Boltzmann equation at a constant relaxation time, on HSE06's bands with spin–orbit coupling, as our own script fitted them to its levels and r²SCAN's", "program": "The DFT code and BoltzTraP2 26.3.1", "known_error": "In our tests on five undoped semimetals at 300 K, it had the wrong sign in two, and missed the measured coefficients by 8 to 79 μV/K, while it gave another, Fe₂VAl, a false gap of about 1 eV. In later tests with the DFT code on ScAs and WSi₂, whose bands overlap by over 1 eV, it had the right signs, and missed their small coefficients by up to 7 μV/K. Our only test on a doped crystal whose bands overlap by over 0.1 eV in r²SCAN was Cu₃SbSe₄, which is really a semiconductor, and there it missed measured coefficients by up to 370 μV/K."}, "notes": ["BoltzTraP2 interpolated the bands from 601 k-points that symmetry leaves distinct, and misses further points near the edges by about 16 meV.", "Each mass is that of one parabolic band with as many electrons and the same conductivity or Seebeck coefficient. Those are of the electrons alone, and count the undoped crystal's own among them.", "The values without an axis are for grains of all orientations side by side. In so low a symmetry the axes are the conductivity's principal ones, which are found anew at each doping and temperature.", "While one sign of carrier conducts, the coefficient depends on how the relaxation time changes with energy, and not on its length. The second set of values has scattering in proportion to the density of states, which in doped crystals missed measurements by more, nearly always falling short, and sometimes had the wrong sign. Among undoped semimetals it had the measured sign in CoSi, NbP, NbAs, TaAs and ScAs, but on r²SCAN's bands not in Fe₂VAl.", "Doping only moves the Fermi level in the static crystal's bands, which is crude at 10²¹ per cm³. Phonon drag and polarons are left out, and whether the crystal can be so doped or so heated isn't calculated."], "caution": "Some of these results are doubtful; see the notes after them.", "values": {"seebeck_coefficient_microvolt_per_K": null}, "structure": {"cell": {"a": 5.606, "b": 12.228, "c": 5.605, "beta": 104.78}, "sites": [["Sc", "4g", 0, 0.1896, 0], ["Sc", "4h", 0, 0.3087, 0.5], ["Sc", "4i", 0.238, 0, 0.7629], ["Ir", "4i", 0.271, 0, 0.2713], ["C", "8j", 0.081, 0.3713, 0.9186], ["C", "8j", 0.0816, 0.1277, 0.4188]], "relaxed_in": "r²SCAN", "starting_structure": "a measured one from the Crystallography Open Database"}, "ground_state": {"method": "r²SCAN", "program": "dft", "energy_above_hull_meV_per_atom": 0, "magnetic_order": "none"}, "notes_on_the_results": {"notes": ["The fit to HSE06's levels misses by more than our check allows. The interpolation misses further points near the edges by about 16 meV, which is more than our check allows. So the figures are only a guide, and aren't counted as this crystal's values.", "The bands are r²SCAN's, corrected by a fit to HSE06's own levels at 64 k-points. Near the edges the fit misses a point that is left out of it by about 72 meV, on average.", "The bands have an overlap of 0.29 eV, against an overlap of 0.26 eV in r²SCAN with spin–orbit coupling. A narrow gap or an overlap can change much with the method, and these results with it. HSE06 was made self-consistent on a thin k-mesh, which can widen a narrow gap by about 0.05 eV.", "Within 0.3 eV of their bottom, the conduction bands have minima at a point near k = (0.07, 0.99, −0.1) (2 valleys) and at a point near k = (0.33, 0.11, 0.04) (2 valleys, 0.25 eV higher). Here k is in the reciprocal axes of the conventional cell. Near the valence band's top the fit misses one of HSE06's own levels by 62 meV. Valleys with a barrier of under 15 meV between them count as one.", "If the real crystal has a gap, even HSE06 may leave it too narrow or closed, since the structure was relaxed without one, which can move the bonds that set it.", "The undoped crystal's own electrons and holes change the coefficient by 10 μV/K or more up to 10²¹ per cm³ at 300 K, up to 10²¹ at 600 K and up to 10²¹ at 900 K, and the second set's often at heavier doping and lower temperature too. Those values, of which some even have their sign reversed, hang on the overlap, and on giving electrons and holes the same relaxation time.", "The undoped values hang on the overlap, and the coefficient above all on the assumption that electrons and holes have the same relaxation time.", "The highest power factor is sought among the dopings of 10¹⁷ to 10²¹ per cm³ that give the coefficient the carriers' own sign, and leave the Fermi level within 0.5 eV of the overlap. At 300, 600 and 900 K it is still rising at one of those limits. At 300, 600 and 900 K its coefficient is under 100 μV/K in size, so the carriers' own conduction of heat would leave a poor thermoelectric."]}, "run_times": {"this_property": ["r²SCAN+SOC single point with band energies, 10 runs (16 atoms, 288 k-points): from 24 s (bands at 15 k-points) to 58 s (bands at 98 k-points) on 16 vCPUs (AMD EPYC), summing to 7.5 min.", "Gaussian-process model of a hybrid's correction to the bands, 5 runs: 2 s each on 4 vCPUs (AMD EPYC), summing to 10 s.", "HSE06+SOC single point with band energies, 4 runs (16 atoms, 3×3×3 k-mesh, light settings): from 81 s (bands at 12 k-points) to 1.8 min (bands at 18 k-points) on 16 vCPUs (AMD EPYC), summing to 6.0 min.", "BoltzTraP2, band interpolation and Boltzmann transport (16 atoms, 8 bands, 601 irreducible k-points): 8 s on 4 vCPUs (AMD EPYC).", "BoltzTraP2, band interpolation and search for valleys (16 atoms, 8 bands, 601 irreducible k-points): 6 s on 4 vCPUs (AMD EPYC).", "Together these used 3.6 vCPU-hours."]}}